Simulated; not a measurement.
{"formula": "CsSr2PuCl8", "space_group": "Pmmm", "property": "effective masses", "method": {"name": "r²SCAN+rVV10 without spin–orbit coupling or phonons, as the bare bands' conductivity masses, averaged over each edge's carriers at 300 K", "program": "The DFT code and BoltzTraP2 26.3.1"}, "notes": ["A carrier's mass is the harmonic mean over directions.", "The distance to the next band is the least at one k-point, among the states within 0.1 eV of the edge.", "A density-of-states mass is that of one band with both spins which would hold as many carriers.", "The moments are held in their order, which a real crystal may have lost at 300 K. Another order, even of nearly the same energy, can halve or double a heavy mass.", "Values are capped at 50 mₑ. A heavier mass is only rough, and the interpolation's noise can make it far too light.", "In reality an actinide's 5f bands are much changed by spin–orbit coupling and by correlation, which are left out, so the figures for any edge that is made of them are only a rough guide.", "Coordinates of k are in the reciprocal axes of the conventional cell.", "The remaining notes are on the crystal's structure and ground state.", "A partly filled 5f shell has several states in r²SCAN, and a calculation can end in one that is up to 0.1 eV per atom above the lowest, with another gap and another ranking of the magnetic orders.", "r²SCAN puts the filled 5f levels of plutonium too high and the empty ones too low, so the real gap may be much wider than r²SCAN's, as it was by 1.5 to 2 eV in our tests of three dioxides.", "r²SCAN+rVV10 can choose the wrong magnetic order, or give one to a crystal that really has none."], "caution": "Some of these results are doubtful; see the notes after them.", "structure": {"cell": {"a": 5.117, "b": 7.156, "c": 9.707}, "sites": [["Cs", "1a", 0, 0, 0], ["Sr", "2t", 0.5, 0.5, 0.2479], ["Pu", "1c", 0, 0, 0.5], ["Cl", "2o", 0.5, 0.2751, 0], ["Cl", "2p", 0.5, 0.2232, 0.5], ["Cl", "4u", 0, 0.262, 0.2872]], "relaxed_in": "r²SCAN+rVV10", "starting_structure": "a calculated one from the Alexandria database"}, "values": {"electron_mass_mₑ": 46, "electron_masses_by_direction_mₑ": {"along b": 29, "along a": 35, "along c": "over 50"}, "electron_density_of_states_mass_mₑ": 11, "effective_density_of_conduction_states_at_300_K_per_cm3": 8.5e+20, "conduction_bottom_at": "zone-boundary point k = (0.5, 0, 0)", "distance_to_the_next_conduction_band_of_its_spin_eV": 0.0, "distance_to_the_conduction_bottom_of_the_other_spin_eV": 1.66, "hole_mass_mₑ": 12, "hole_masses_by_direction_mₑ": {"along a": 4.1, "along c": "over 50", "along b": "over 50"}, "hole_density_of_states_mass_mₑ": 8.3, "effective_density_of_valence_states_at_300_K_per_cm3": 6e+20, "valence_top_at": "zone-boundary point k = (0, 0.5, 0)", "distance_to_the_next_valence_band_of_its_spin_eV": 0.23, "distance_to_the_valence_top_of_the_other_spin_eV": 1.23}, "ground_state": {"method": "r²SCAN+rVV10", "program": "dft", "energy_above_hull_meV_per_atom": 70, "magnetic_order": "ferromagnetic", "kind_of_order_is_decided_in_this_method": false}, "notes_on_the_results": {"notes": ["Electrons, whose edge lies at the zone-boundary point k = (0.5, 0, 0): 28.7 mₑ along b, 35.3 along a and 490 along c, with a harmonic mean of 46.0. Their density-of-states mass, that of one band with both spins which would hold as many carriers as all their valleys do, is 10.5 mₑ. At the edge's own wavevector, the next band of its spin lies 0.31 eV higher. Among the states within 0.1 eV of the edge, that vertical distance falls to zero. The other spin's edge lies about 1.66 eV higher.", "Holes, whose edge lies at the zone-boundary point k = (0, 0.5, 0): 4.14 mₑ along a, 5600 along c and 5700 along b, with a harmonic mean of 12.4. Their density-of-states mass, that of one band with both spins which would hold as many carriers as all their valleys do, is 8.30 mₑ. At the edge's own wavevector, the next band of its spin lies 0.31 eV lower. Among the states within 0.1 eV of the edge, that vertical distance falls to about 0.23 eV. The other spin's edge lies about 1.23 eV lower.", "The gap of these bands, 0.94 eV, is well under HSE06's, 3.50, so their edges may be other states than the real ones, or have other shapes.", "The remaining notes are on the crystal's structure and ground state.", "The crystal's relaxation moved far from the starting structure.", "The crystal's relaxation began in space group P2/m with 12 atoms in the primitive cell, and ended within 0.03 Å of the higher symmetry of space group Pmmm.", "The ground state's moments on plutonium are the spins alone, without the orbital moments that spin–orbit coupling brings. The real moments on plutonium, and their order, may be quite different, or they may vanish.", "The magnetic order is undecided, since the lowest states are too close to rank with confidence."], "on_the_method": {"known_error": "We have no test on magnets or on bands as narrow as its electrons' and holes', whose masses depend strongly on the functional, and whose real carriers often hop as small polarons."}}, "run_times": {"this_property": ["r²SCAN+rVV10 single point with band energies, 4 runs (12 atoms, 120 k-points, spin-polarised): from 69 s (bands at 52 k-points) to 3.3 min (bands at 320 k-points) on 16 vCPUs (Intel Xeon), summing to 9.2 min.", "BoltzTraP2, band interpolation and Boltzmann transport (12 atoms, 5 bands, 142 irreducible k-points): 3 s on 4 vCPUs (AMD EPYC).", "Together these used 2.5 vCPU-hours."]}}